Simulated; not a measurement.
{"formula": "Ba2Pd3P", "space_group": "Pmm2", "property": "plasma frequency and Fermi velocity", "method": {"name": "r²SCAN", "program": "The DFT code and BoltzTraP2 26.3.1", "known_error": "In our tests on 28 metals, its plasma frequencies missed the measured ones by 13% in the median and were mostly too high, most of all in the magnets Fe and FeSn, at 1.7 and 2.6 times the measured."}, "notes": ["BoltzTraP2 interpolated the bands from 234 irreducible k-points. The sums over the Fermi surface are at 300 K, without spin–orbit coupling. The plasma frequency is Drude's, unscreened. All electrons are taken to have one mean free path λ, which isn't calculated. Correlations that make electrons heavier are left out."], "values": {"plasma_frequency_eV": 3.12, "rms_fermi_velocity_1e5_m_per_s": 4.61, "resistivity_times_mean_free_path_1e-16_ohm_m2": 26.0, "lowest_plasma_frequency_eV": 1.12, "highest_plasma_frequency_eV": 3.9, "resistivity_times_mean_free_path_along_best_axis_1e-16_ohm_m2": 16.6, "resistivity_times_mean_free_path_along_worst_axis_1e-16_ohm_m2": 100}, "structure": {"cell": {"a": 4.249, "b": 4.632, "c": 7.714}, "sites": [["Ba", "1a", 0, 0, 0], ["Ba", "1c", 0.5, 0, 0.4961], ["Pd", "1b", 0, 0.5, 0.3382], ["Pd", "1b", 0, 0.5, 0.6849], ["Pd", "1d", 0.5, 0.5, 0.1229], ["P", "1d", 0.5, 0.5, 0.8185]], "relaxed_in": "r²SCAN", "starting_structure": "a calculated one from the Alexandria database"}, "ground_state": {"method": "r²SCAN", "program": "dft", "energy_above_hull_meV_per_atom": 95, "magnetic_order": "none"}, "notes_on_the_results": {"notes": ["The plasma frequency is 3.90 eV along a, 3.59 along c and 1.12 along b, with a root mean square of 3.12. On their own k-mesh, these sums have 0.44 states per eV and atom at the Fermi level.", "The resistivity times λ is 16.6 × 10⁻¹⁶ Ω m² along a, 22.1 along c and 100 along b, with a harmonic mean of 26.0."]}, "run_times": {"this_property": ["r²SCAN single point with band energies (6 atoms, 320 k-points, bands at 105 k-points): 46 s on 4 vCPUs (Intel Xeon).", "r²SCAN single point with band energies, 2 runs (6 atoms, 320 k-points): 8 s (bands at 234 k-points) and 14 s (bands at 320 k-points) on 16 vCPUs.", "BoltzTraP2, band interpolation and Boltzmann transport, 2 runs (6 atoms): 4 s (3 bands, 105 irreducible k-points) and 4 s (4 bands, 234 irreducible k-points) on 4 vCPUs (AMD EPYC).", "Together these used 9.5 vCPU-minutes."]}}